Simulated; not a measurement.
{"material": "amorphous SiO₂/largely crystalline HfO₂ with an oxide layer of 50% Sr and 50% Zr", "family": "dipole layers between amorphous silica and largely crystalline hafnia", "design": {"dopant": "Zr", "codopant": "Sr", "share": 50}, "added_cations_1e14_per_cm2": {"Sr": 3.63, "Zr": 3.63}, "method": "Learned potentials made this structure. NEP89 quenched the two films, and PET-MAD relaxed them, and then, with every mass set to 25 u, melted the middle of the stack at 5000 K, held it at 3200 K for 4.5 ps, cooled it to 1400 K in 9 ps and then to 100 K, and relaxed it. r²SCAN at 500 eV (PAW, Γ point, dipole correction) then relaxed it for up to 12 steps, towards 0.12 eV/Å. Atoms tagged 0 stayed where the potentials put them, and those tagged 2 moved as one body. The undoped stacks' and crystalline oxides' values were calculated beforehand in the DFT code, with the same PAW files. A threshold shift is the vacuum step of a blank, which is the same stack with a layer of HfO₂, less this stack's.", "check_against_measurements": "This method missed its check: for six elements, differences between mean shifts were 0.32 V off, where 0.25 was allowed and predicting no change gives 0.44. That supports a large change's direction, and not its size. The other quantities are unchecked. Measured with Sr alone, in other stacks: the most negative of five caps of unknown dose (Kirsch et al., Applied Physics Letters, 2008), whose shifts were 0.25 to 0.6 V in size (Sivasubramani et al., VLSI Symposium 2007). No measured shift was compared for Zr.", "limits": "There is no silicon channel, gate metal or fixed charge, and the layer was put at the interface by hand. The potentials have no explicit long-range electrostatics. PET-MAD's energies favour large dipoles more than r²SCAN's do, so it probably exaggerates differences between layers. The slab's free faces can set its gap. The melt's height is fixed by an assumed volume for each oxide, which the added thickness mostly repeats.", "note": "This is one small glass. Its step scatters from glass to glass by 0.6 to 1.2 V, depending on the layer, so only the mean of many is a prediction. A state's shares are as the DFT code divides it among the atoms, and another division would give other shares.", "zero_of_the_shifts": "The blank only adds HfO₂ to HfO₂, which should shift nothing, yet its vacuum step lies 0.26 ± 0.05 V from that of the stack with no layer, for an unknown cause. So the zero of these shifts is unsure by about that much, and those from the blank were mostly more negative than the measured ones.", "threshold_shift_of_all_cells_V": {"mean": -0.602, "standard_error": 0.078, "cells": 128, "mean_from_the_stack_with_no_layer": -0.338}, "r2SCAN": {"vacuum_step_hafnia_less_silica_eV": -0.92, "slab_gap_eV": 4.117, "highest_filled_state_shares": {"O": 0.94, "Si": 0.04, "Hf": 0.0, "Sr": 0.01, "Zr": 0.0}, "lowest_empty_state_shares": {"O": 0.39, "Si": 0.01, "Hf": 0.18, "Sr": 0.01, "Zr": 0.42}, "threshold_shift_V": 0.124, "largest_force_left_eV_per_angstrom": 0.676, "dopants": {"Sr": {"effective_coordination_number": 4.57, "oxygen_bond_angstrom": 2.497, "share_of_its_oxygens_on_Si": 0.5, "share_of_its_oxygens_on_Hf": 0.44}, "Zr": {"effective_coordination_number": 5.04, "oxygen_bond_angstrom": 2.064, "share_of_its_oxygens_on_Si": 0.44, "share_of_its_oxygens_on_Hf": 0.44}}, "Si_O_Si_bridges": 42, "oxygens_on_one_Si": 12, "O_O_bonds": 0}, "structure_from_the_learned_potentials": {"cell_angstrom": [10.5, 10.5, 29.0], "elements": "O Si O O Si O O O Si O O O Si Si O O Si O O Si Si Si O O O O O O O Si Si O O Si O Si Si O Si O O O O O O O Si O O Si O Si O Si O Si O O O Si O O O Si O O Si Si O O O O O O Hf O O Hf O Hf O Hf O O Hf O O O O O O Hf O O Hf Hf O O Hf O Hf O O O O O O Hf Hf Hf O Hf O Hf Hf O Hf O O O O Hf O O O Hf Hf O O Hf O O O Hf O O Hf O O O Hf O O O O Sr Sr O O O Zr O O Sr O O Zr Zr Sr O Zr O O O", "tags": "11101001111001111000000001101101110011010000100011111010011010010000101122212222121121212211212111112211211111222112112211221221122212111222122111111111111111111111", "positions_angstrom": [[0.065, 5.728, 12.707], [8.755, 7.855, 15.704], [5.948, 6.089, 9.184], [5.727, 4.44, 7.284], [2.449, 8.973, 13.729], [9.86, 3.636, 5.884], [4.069, 10.345, 7.623], [8.929, 6.384, 10.758], [2.538, 2.578, 13.116], [6.868, 3.653, 9.571], [5.327, 7.515, 12.558], [3.89, 1.062, 5.28], [5.192, 7.603, 6.068], [7.847, 9.707, 9.96], [1.029, 4.562, 9.733], [3.158, 5.894, 9.237], [1.535, 6.013, 9.242], [2.062, 2.992, 5.633], [9.553, 6.292, 6.042], [6.739, 4.906, 8.442], [4.602, 10.347, 6.078], [10.162, 10.208, 6.51], [0.714, 2.523, 7.82], [4.682, 3.587, 5.196], [3.867, 2.398, 7.539], [8.702, 8.006, 18.27], [3.477, 3.403, 14.154], [0.279, 1.008, 5.713], [8.759, 2.156, 8.713], [9.724, 7.574, 9.979], [3.622, 2.554, 5.919], [0.829, 7.216, 10.119], [3.563, 1.552, 12.407], [5.395, 8.448, 11.29], [6.201, 0.14, 6.245], [4.479, 6.776, 8.912], [9.177, 5.277, 11.971], [0.49, 1.906, 10.279], [4.22, 1.172, 8.565], [3.375, 0.823, 9.93], [7.399, 4.626, 5.308], [4.439, 8.884, 5.37], [8.222, 4.952, 7.755], [5.248, 6.187, 5.274], [5.814, 1.443, 8.903], [1.017, 6.368, 7.75], [5.783, 4.693, 5.691], [9.318, 7.638, 8.378], [2.288, 7.365, 13.718], [0.646, 3.461, 10.853], [4.962, 10.004, 11.594], [3.552, 0.237, 11.482], [8.398, 9.396, 15.475], [8.778, 4.847, 6.208], [6.887, 8.67, 10.704], [7.301, 9.563, 6.748], [8.658, 9.953, 5.969], [1.852, 3.461, 11.934], [7.913, 5.006, 12.896], [10.303, 7.266, 7.134], [7.675, 0.777, 10.458], [10.142, 0.188, 8.064], [4.367, 7.405, 7.439], [7.272, 2.038, 9.404], [7.586, 9.566, 8.35], [0.325, 8.695, 6.48], [10.347, 1.604, 8.832], [0.586, 2.57, 6.205], [9.657, 3.801, 11.375], [6.732, 8.081, 6.345], [9.32, 9.103, 10.431], [4.457, 7.951, 10.031], [8.766, 9.54, 21.79], [5.266, 6.817, 21.989], [1.767, 8.291, 23.374], [3.531, 8.152, 19.934], [3.508, 1.896, 23.798], [0.013, 0.455, 22.268], [5.26, 4.288, 21.792], [0.013, 5.704, 22.275], [6.946, 8.174, 19.942], [5.268, 8.29, 23.379], [3.504, 5.495, 20.095], [8.713, 0.255, 18.177], [7.014, 0.453, 22.276], [2.338, 8.519, 17.639], [7.012, 1.893, 23.804], [7.019, 5.459, 20.094], [0.016, 9.586, 23.742], [1.764, 6.817, 21.987], [0.217, 8.192, 19.693], [8.731, 4.056, 19.635], [1.763, 1.567, 21.982], [7.43, 7.05, 16.289], [8.76, 3.04, 23.379], [1.847, 9.359, 19.677], [3.574, 0.217, 20.143], [5.255, 5.584, 18.201], [7.038, 1.538, 18.208], [6.521, 1.545, 16.191], [1.761, 3.039, 23.376], [7.02, 9.587, 23.752], [1.738, 5.83, 18.236], [10.474, 2.948, 19.901], [3.516, 7.147, 23.798], [1.499, 2.934, 17.97], [3.444, 3.016, 19.839], [5.263, 4.155, 19.648], [10.406, 1.507, 18.401], [3.577, 6.82, 18.445], [0.013, 1.892, 23.8], [3.514, 5.704, 22.273], [8.765, 6.817, 21.988], [3.592, 1.535, 18.511], [1.694, 4.209, 19.626], [8.763, 1.57, 21.986], [10.356, 6.733, 18.362], [9.14, 7.11, 14.298], [3.518, 9.589, 23.75], [0.018, 7.144, 23.803], [0.456, 1.084, 16.365], [8.731, 9.408, 19.688], [5.272, 9.538, 21.793], [5.264, 1.566, 21.99], [8.73, 5.444, 18.108], [8.767, 8.291, 23.376], [7.013, 5.702, 22.277], [10.459, 5.457, 20.096], [1.068, 9.443, 14.559], [3.513, 0.453, 22.272], [7.004, 4.335, 23.753], [1.77, 9.538, 21.789], [5.281, 8.069, 17.967], [5.26, 3.041, 23.378], [7.008, 0.207, 20.086], [10.487, 0.194, 20.1], [5.308, 9.356, 19.681], [8.755, 4.29, 21.795], [7.018, 7.143, 23.804], [1.761, 4.288, 21.793], [6.992, 6.815, 18.396], [0.006, 4.335, 23.749], [3.509, 4.338, 23.75], [5.241, 0.242, 18.185], [5.232, 2.815, 18.009], [8.313, 4.789, 15.432], [5.888, 9.525, 15.871], [3.301, 1.338, 16.403], [3.399, 4.064, 16.593], [1.814, 0.388, 18.344], [2.053, 10.165, 16.303], [8.772, 2.762, 17.935], [6.985, 2.94, 19.766], [9.796, 0.483, 14.304], [1.378, 1.986, 14.076], [10.264, 7.364, 16.378], [0.586, 6.495, 14.413], [1.806, 3.157, 15.907], [5.549, 5.258, 12.916], [6.062, 4.33, 15.087], [4.968, 2.998, 15.85], [3.528, 9.5, 14.857], [0.594, 4.701, 15.377], [2.494, 9.705, 12.244]]}, "structure_after_r2SCAN": {"cell_angstrom": [10.5, 10.5, 29.0], "elements": "O Si O O Si O O O Si O O O Si Si O O Si O O Si Si Si O O O O O O O Si Si O O Si O Si Si O Si O O O O O O O Si O O Si O Si O Si O Si O O O Si O O O Si O O Si Si O O O O O O Hf O O Hf O Hf O Hf O O Hf O O O O O O Hf O O Hf Hf O O Hf O Hf O O O O O O Hf Hf Hf O Hf O Hf Hf O Hf O O O O Hf O O O Hf Hf O O Hf O O O Hf O O Hf O O O Hf O O O O Sr Sr O O O Zr O O Sr O O Zr Zr Sr O Zr O O O", "tags": "11101001111001111000000001101101110011010000100011111010011010010000101122212222121121212211212111112211211111222112112211221221122212111222122111111111111111111111", "positions_angstrom": [[0.111, 6.278, 12.729], [8.255, 9.138, 15.14], [5.936, 6.069, 9.224], [5.727, 4.44, 7.284], [1.964, 10.112, 13.726], [9.86, 3.636, 5.884], [4.069, 10.345, 7.623], [8.943, 6.324, 10.761], [2.912, 3.184, 12.86], [6.876, 3.65, 9.569], [5.095, 7.716, 12.464], [3.89, 1.062, 5.28], [5.192, 7.603, 6.068], [7.807, 9.72, 9.969], [0.864, 4.632, 9.586], [3.153, 5.894, 9.25], [1.532, 6.056, 9.233], [2.062, 2.992, 5.633], [9.553, 6.292, 6.042], [6.739, 4.906, 8.442], [4.602, 10.347, 6.078], [10.162, 10.208, 6.51], [0.714, 2.523, 7.82], [4.682, 3.587, 5.196], [3.867, 2.398, 7.539], [8.266, 9.624, 17.928], [4.121, 4.05, 13.439], [0.279, 1.008, 5.713], [8.758, 2.162, 8.684], [9.707, 7.56, 9.979], [3.622, 2.554, 5.919], [0.822, 7.254, 10.106], [3.741, 1.85, 12.401], [5.209, 8.625, 11.216], [6.201, 0.14, 6.245], [4.479, 6.776, 8.912], [9.402, 5.429, 12.098], [0.447, 1.991, 10.281], [4.22, 1.172, 8.565], [3.286, 1.078, 9.874], [7.399, 4.626, 5.308], [4.439, 8.884, 5.37], [8.222, 4.952, 7.755], [5.248, 6.187, 5.274], [5.82, 1.429, 8.892], [1.017, 6.368, 7.75], [5.783, 4.693, 5.691], [9.318, 7.638, 8.378], [1.742, 8.544, 13.968], [0.793, 3.544, 10.76], [4.742, 10.168, 11.482], [3.458, 0.596, 11.435], [7.984, 10.666, 14.718], [8.778, 4.847, 6.208], [6.748, 8.802, 10.715], [7.301, 9.563, 6.748], [8.658, 9.953, 5.969], [2.23, 3.669, 11.467], [8.217, 5.053, 13.095], [10.303, 7.266, 7.134], [7.69, 0.809, 10.446], [10.142, 0.188, 8.064], [4.367, 7.405, 7.439], [7.272, 2.032, 9.375], [7.586, 9.566, 8.35], [0.325, 8.695, 6.48], [10.347, 1.604, 8.832], [0.586, 2.57, 6.205], [10.016, 3.925, 11.695], [6.732, 8.081, 6.345], [9.243, 9.056, 10.444], [4.41, 8.042, 9.905], [8.313, 11.261, 21.444], [4.814, 8.538, 21.643], [1.314, 10.012, 23.029], [3.089, 9.825, 19.601], [3.055, 3.616, 23.453], [-0.44, 2.176, 21.923], [4.807, 6.008, 21.446], [-0.44, 7.424, 21.93], [6.508, 9.854, 19.577], [4.816, 10.011, 23.033], [3.049, 7.198, 19.754], [8.291, 1.873, 17.832], [6.561, 2.174, 21.93], [1.797, 10.077, 17.354], [6.559, 3.614, 23.458], [6.562, 7.148, 19.742], [-0.436, 11.307, 23.396], [1.311, 8.537, 21.641], [-0.259, 9.865, 19.355], [8.289, 5.729, 19.319], [1.31, 3.288, 21.637], [6.933, 8.61, 15.95], [8.308, 4.76, 23.034], [1.39, 10.994, 19.361], [3.092, 1.89, 19.818], [4.765, 7.214, 17.83], [6.579, 3.132, 17.952], [6.213, 3.03, 15.928], [1.308, 4.76, 23.03], [6.567, 11.307, 23.406], [1.312, 7.407, 17.856], [10.066, 4.637, 19.5], [3.063, 8.868, 23.453], [1.293, 4.458, 17.688], [3.032, 4.705, 19.56], [4.816, 5.822, 19.3], [9.98, 3.136, 18.073], [3.115, 8.488, 18.099], [-0.44, 3.613, 23.454], [3.061, 7.425, 21.928], [8.312, 8.538, 21.642], [3.119, 3.188, 18.223], [1.283, 5.87, 19.29], [8.31, 3.291, 21.641], [9.918, 8.386, 17.998], [8.64, 8.092, 13.92], [3.066, 11.31, 23.404], [-0.435, 8.865, 23.457], [0.004, 2.713, 15.995], [8.302, 11.032, 19.346], [4.819, 11.258, 21.448], [4.811, 3.287, 21.644], [8.296, 7.073, 17.793], [8.314, 10.011, 23.031], [6.56, 7.423, 21.931], [10.021, 7.149, 19.747], [0.65, 10.941, 14.298], [3.06, 2.174, 21.927], [6.551, 6.056, 23.407], [1.317, 11.259, 21.443], [4.828, 9.718, 17.634], [4.808, 4.762, 23.032], [6.583, 1.886, 19.759], [10.03, 1.888, 19.769], [4.857, 11.004, 19.357], [8.302, 6.01, 21.449], [6.565, 8.864, 23.458], [1.308, 6.009, 21.447], [6.536, 8.46, 18.024], [-0.447, 6.056, 23.404], [3.056, 6.059, 23.404], [4.811, 1.884, 17.905], [4.743, 4.45, 17.669], [7.994, 5.847, 15.553], [5.536, 10.984, 15.521], [2.944, 2.807, 16.172], [2.929, 5.522, 15.616], [1.328, 1.962, 17.994], [1.643, 11.722, 15.987], [8.328, 4.389, 17.633], [6.532, 4.625, 19.428], [9.335, 1.985, 13.902], [1.634, 3.127, 13.904], [9.723, 8.778, 15.954], [0.073, 7.545, 14.278], [1.35, 4.463, 15.568], [5.932, 5.634, 12.469], [5.857, 5.715, 14.815], [4.665, 4.444, 15.452], [3.086, 10.742, 14.751], [-0.016, 5.924, 15.44], [2.178, 10.382, 12.115]]}, "run_times": ["melt and quench of 2 cells with the learned potential PET-MAD, 64 runs (164 atoms): 3,184 to 4,962 s each on 4 vCPUs (AMD EPYC, Intel Xeon).", "r²SCAN relaxation, 128 runs (164 atoms): 120 to 1,260 s each on 16 vCPUs (AMD EPYC, Intel Xeon).", "HSE06 single point, 4 runs (164 atoms): 461 to 1,024 s each on 16 vCPUs (AMD EPYC, Intel Xeon)."]}